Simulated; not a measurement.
{"material": "amorphous Si₂₉Ge₈Se₆₃", "family": "selector and phase-change alloys", "design": {"base": "Se", "second": "Ge", "second_percent": 8, "third": "Si", "third_percent": 29, "fourth": null, "fourth_percent": 0}, "nominal_atomic_percent": {"Ge": 8.0, "Se": 63.0, "Si": 29.0}, "method": "One cell of this glass, which learned potentials quenched from the melt and DFT then relaxed. One cell's values scatter about the glass's. The melts were cooled under a load, which was chosen to bring six trial glasses near their measured densities. So fast a quench leaves more disorder than a real glass has, and the composition may really crystallise or unmix. VASP then calculated the cells in r²SCAN+rVV10 at one k-point, without spin. A cell counts as relaxed if no force is over 0.15 eV/Å. A learned potential proposes how the ions follow a strain or a field, and directions in which it slides are pinned. That can leave one cell's modulus a fifth too high. The moduli are Voigt's averages, an upper bound. Neighbours are counted within 0.4 Å of the sum of their covalent radii but not across four-membered rings, and their means are over the atoms. The mean bond length averages each kind of bond's median. The formation energy is from the elements' crystals and molecules, whose runs had their own cutoff and k-meshes, with no correction. The electrons' responses are plain r²SCAN's. The spectrum is of independent electrons on a finer mesh, with the empty bands raised by HSE06's shift. Tauc's line is fitted where α is 100,000 to 400,000 per cm. The index is at 1550 nm, from that spectrum alone. The index leaves out the defects' absorption, below the Tauc gap or under 0.25 eV in r²SCAN. A nearly gapless cell's index can be a fifth from the others'.", "check_against_measurements": {"summary": "Against measurements on chalcogenide films and glasses, this method's mean error, and its root-mean-square error in a change, were: density 3% low and 4% (32 cases, and 1 with no value); Young's modulus 14% low and 20% (32 cases); index 7% high and 11% (18 cases); dielectric constant κ 4% high and 24% (8 cases, and 2 with no value); Tauc gap 22% low and 29% (27 cases). Over amorphous materials of all sorts, they were 1% high and 2% for 50 bond lengths, and 1% high and 13% for 53 coordination numbers. Between like materials the Tauc gap did no better than predicting no change. There were too few cases to judge dielectric constant κ. No formation energy or thermal conductivity was compared.", "properties": {"density": {"bar": "met", "least_change_taken_as_resolved": "10%"}, "Young's modulus": {"bar": "missed, with an error in a change of 20%, against a bar of 13% and 44% for predicting no change", "least_change_taken_as_resolved": "22%"}, "refractive index": {"bar": "missed, with an error in a change of 11%, against a bar of 3.5% and 22% for predicting no change", "least_change_taken_as_resolved": "13%"}, "mean bond length": {"bar": "missed, with an error in a change of 2.7% among films, against a bar of 2% and 22% for predicting no change", "least_change_taken_as_resolved": "4%"}, "mean coordination number": {"bar": "missed, with an error in a change of 13% (15% among films), against a bar of 10% and 69% for predicting no change", "least_change_taken_as_resolved": "17%"}}, "failed": {"Tauc gap, between like materials": "an error in a change of 29%, against a bar of 9% and 24% for predicting no change"}}, "atoms_in_the_cell": {"Ge": 8, "Se": 63, "Si": 29}, "density_g_per_cm3": 3.258, "youngs_modulus_gpa": 11.049, "mean_coordination": 2.72, "mean_bond_length_angstrom": 2.318, "formation_energy_ev_per_atom": -0.35, "static_dielectric_constant": 6.146, "refractive_index": 2.161, "tauc_gap_ev": 2.163, "bulk_modulus_gpa": 9.345, "shear_modulus_gpa": 4.24, "electronic_dielectric_constant": 4.559, "hse06_gap_between_levels_at_gamma_ev": 1.76, "failures": [], "structure_from_the_learned_potential": {"cubic_cell_side_angstrom": 14.666, "positions_angstrom": {"Ge": [[4.693, 1.536, 5.432], [10.237, 10.249, 5.315], [6.287, 12.932, 13.441], [1.949, 7.523, 7.326], [8.377, 11.537, 11.358], [5.224, 5.032, 3.916], [6.402, 14.416, 3.212], [8.326, 13.576, 4.777]], "Se": [[2.58, 6.172, 3.086], [7.217, 12.805, 9.732], [4.609, 3.395, 2.105], [10.212, 10.643, 10.113], [6.245, 9.219, 8.654], [2.904, 14.333, 2.978], [11.863, 13.817, 10.809], [1.008, 3.69, 0.715], [1.551, 5.855, 8.938], [0.595, 11.171, 6.917], [14.022, 2.083, 11.774], [2.36, 9.309, 8.824], [4.447, 7.577, 11.391], [1.518, 2.577, 4.058], [8.307, 0.297, 1.67], [5.675, 11.777, 2.46], [11.802, 14.477, 3.122], [5.571, 0.378, 14.271], [12.608, 10.963, 4.504], [4.99, 9.036, 0.234], [4.02, 7.702, 6.152], [2.934, 12.112, 0.219], [7.643, 6.83, 6.224], [9.713, 8.679, 3.62], [8.688, 3.568, 7.963], [4.221, 4.076, 6.094], [8.196, 4.239, 14.207], [13.706, 2.884, 8.13], [7.643, 1.779, 11.343], [7.479, 3.351, 4.631], [8.571, 11.625, 6.195], [2.78, 6.211, 14.056], [10.246, 11.651, 1.749], [12.078, 13.105, 7.368], [9.588, 0.61, 5.967], [7.722, 5.625, 11.046], [0.676, 14.145, 9.224], [2.281, 10.542, 3.6], [10.648, 5.301, 5.221], [12.227, 4.25, 0.461], [13.621, 5.143, 3.703], [4.806, 3.487, 12.489], [4.411, 11.568, 6.658], [3.971, 11.197, 11.05], [2.26, 2.627, 9.573], [2.843, 0.541, 6.752], [1.421, 9.267, 13.055], [4.233, 0.128, 10.797], [14.484, 14.313, 4.844], [14.251, 7.397, 1.041], [0.214, 7.723, 5.728], [11.093, 4.202, 11.71], [6.108, 0.943, 7.367], [10.538, 7.182, 13.438], [7.291, 9.579, 12.126], [8.677, 12.83, 13.331], [13.783, 10.899, 9.997], [10.867, 8.699, 6.984], [12.045, 10.863, 13.397], [12.213, 14.609, 14.274], [14.116, 6.112, 12.188], [0.368, 13.141, 12.777], [14.126, 11.849, 1.509]], "Si": [[9.67, 13.628, 2.843], [0.929, 5.845, 4.665], [2.407, 11.716, 5.573], [5.486, 9.481, 10.773], [13.727, 12.5, 5.91], [8.592, 4.778, 6.056], [1.144, 3.822, 7.963], [3.465, 8.248, 13.325], [0.213, 1.687, 9.666], [1.941, 4.008, 5.776], [13.396, 13.002, 9.194], [9.75, 7.359, 5.49], [5.463, 12.931, 11.168], [7.89, 1.97, 6.537], [14.056, 5.147, 1.471], [13.335, 12.599, 14.199], [5.567, 1.356, 12.209], [9.36, 5.4, 12.615], [2.087, 13.95, 5.079], [12.205, 12.316, 2.645], [4.26, 9.474, 7.56], [5.086, 11.34, 0.206], [13.437, 0.019, 12.382], [3.367, 12.185, 2.439], [11.959, 11.432, 11.233], [7.06, 3.8, 12.268], [2.476, 3.94, 2.45], [12.149, 5.542, 13.222], [0.737, 7.195, 13.766]]}}, "structure_relaxed_by_dft": {"cubic_cell_side_angstrom": 14.807, "positions_angstrom": {"Ge": [[4.817, 1.638, 5.515], [9.771, 10.857, 5.215], [6.396, 13.023, 13.552], [1.983, 7.584, 7.521], [8.465, 11.594, 11.436], [5.35, 5.123, 4.118], [6.663, 14.633, 2.857], [8.222, 13.645, 4.677]], "Se": [[2.554, 6.31, 3.335], [7.239, 12.839, 9.823], [4.627, 3.535, 2.237], [10.257, 10.706, 10.123], [6.238, 9.277, 8.803], [3.249, 14.531, 3.227], [11.966, 13.899, 10.734], [1.04, 3.85, 0.907], [1.8, 5.847, 9.119], [0.681, 11.297, 7.009], [14.121, 1.968, 11.812], [2.368, 9.365, 9.034], [4.479, 7.67, 11.624], [1.584, 2.669, 4.237], [8.669, 14.619, 1.463], [5.83, 11.934, 2.448], [11.939, 14.177, 3.24], [5.749, 0.376, 14.346], [13.221, 10.799, 4.405], [5.049, 9.226, 0.296], [3.947, 7.917, 6.208], [3.024, 12.37, 0.32], [7.385, 6.627, 6.629], [8.321, 9.172, 3.928], [9.321, 3.545, 7.55], [4.311, 4.194, 6.297], [8.296, 4.276, 14.287], [13.926, 2.976, 8.217], [7.77, 1.77, 11.388], [7.52, 3.47, 4.492], [7.978, 12.126, 6.416], [2.887, 6.338, 14.377], [10.556, 11.356, 1.718], [12.228, 13.103, 7.187], [9.67, 0.638, 5.506], [7.985, 5.563, 11.068], [0.626, 14.264, 9.157], [2.407, 10.76, 3.685], [10.294, 6.032, 4.757], [12.371, 4.418, 0.662], [13.724, 5.225, 3.91], [4.966, 3.479, 12.582], [4.445, 11.681, 6.846], [4.002, 11.29, 11.226], [2.27, 2.578, 9.747], [3.015, 0.572, 6.881], [1.467, 9.362, 13.352], [4.357, 0.099, 10.873], [14.755, 14.394, 4.853], [14.468, 7.521, 1.244], [0.129, 7.674, 6.048], [11.353, 4.205, 12.003], [6.38, 1.119, 7.362], [10.662, 7.225, 13.579], [7.348, 9.653, 12.241], [8.789, 12.845, 13.434], [13.853, 11.003, 9.935], [10.261, 9.094, 6.966], [12.116, 10.934, 13.353], [12.328, 14.609, 14.287], [14.344, 6.166, 12.555], [0.341, 13.158, 12.745], [14.348, 11.825, 1.317]], "Si": [[9.827, 13.255, 2.887], [0.906, 5.877, 4.893], [2.486, 11.861, 5.706], [5.513, 9.563, 10.928], [13.962, 12.465, 5.765], [8.686, 4.956, 5.881], [1.258, 3.853, 8.136], [3.536, 8.373, 13.575], [0.205, 1.644, 9.71], [2.048, 4.081, 5.954], [13.481, 13.092, 9.06], [9.067, 7.856, 5.546], [5.531, 13.007, 11.296], [8.13, 2.034, 6.318], [14.215, 5.275, 1.681], [13.471, 12.601, 14.212], [5.707, 1.337, 12.274], [9.543, 5.412, 12.738], [2.201, 14.109, 5.231], [12.486, 12.069, 2.651], [4.242, 9.592, 7.725], [5.148, 11.528, 0.241], [13.538, 14.696, 12.383], [3.523, 12.389, 2.547], [12.037, 11.528, 11.186], [7.226, 3.795, 12.323], [2.518, 4.092, 2.651], [12.328, 5.616, 13.507], [0.816, 7.293, 14.111]]}}, "run_times": ["melt and quench on a learned NEP in LAMMPS, and an anneal on PET-MAD-S 1.6, 6 runs (100 atoms): 942 to 972 s each on 4 vCPUs (AMD EPYC).", "r²SCAN+rVV10 relaxation in VASP, 6 runs (100 atoms): 498 to 2,041 s each on 16 vCPUs (AMD EPYC, Intel Xeon).", "r²SCAN response to a field in VASP, 4 runs (100 atoms): 1,126 to 1,558 s each on 16 vCPUs (AMD EPYC, Intel Xeon).", "r²SCAN+rVV10 force constants in VASP, 4 runs (100 atoms): 543 to 1,354 s each on 16 vCPUs (AMD EPYC).", "r²SCAN+rVV10 elastic constants in VASP, 6 runs (100 atoms): 1,027 to 1,638 s each on 16 vCPUs (AMD EPYC, Intel Xeon).", "HSE06 levels in VASP, 4 runs (100 atoms): 160 to 232 s each on 16 vCPUs (AMD EPYC, Intel Xeon).", "r²SCAN optical spectrum in VASP, 4 runs (100 atoms): 464 to 737 s each on 16 vCPUs (AMD EPYC, Intel Xeon)."]}